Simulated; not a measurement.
{"formula": "PtGeSe4", "space_group": "C2/m", "property": "electronic permittivity and Born charges", "method": {"name": "HSE06 perturbation theory, with the ions held, on the structure from r²SCAN+rVV10", "program": "dft", "known_error": "In our tests of HSE06 on 19 crystals without moments, the electronic permittivity was typically 2% from the measured one, and at worst 35% too low."}, "notes": ["The structure's stability wasn't tested in HSE06.", "The values leave out spin–orbit coupling."], "caution": "Some of these results are doubtful; see the notes after them.", "structure": {"cell": {"a": 11.786, "b": 3.66, "c": 6.29, "beta": 100.46}, "sites": [["Pt", "2a", 0, 0, 0], ["Ge", "2d", 0, 0.5, 0.5], ["Se", "4i", 0.124, 0, 0.368], ["Se", "4i", 0.382, 0, 0.1223]], "relaxed_in": "r²SCAN+rVV10", "starting_structure": "a calculated one from the Alexandria database"}, "values": {"electronic_permittivity": null, "refractive_index": null, "principal_refractive_indices": null, "birefringence": null, "reflectance_below_the_gap": null, "electronic_polarisability_Å3_per_formula_unit": null, "electronic_permittivity_tensor": null, "born_charges_e": null}, "ground_state": {"method": "r²SCAN+rVV10", "program": "dft", "energy_above_hull_meV_per_atom": 0, "magnetic_order": "none"}, "notes_on_the_results": {"notes": ["Those differ slightly, which adds to the error of any difference between the runs, and can by itself fail a check.", "The numbers that follow are only as calculated, and are too unsure to count as results. The response to a field didn't converge with the k-points of our usual mesh, and no finer one was run.", "Electronic permittivity ε∞, with the ions held: 13.42 along b, and from 8.88 to 12.40 in the plane of a and c, with a mean of 11.57. Well below the gap and above the vibrations, the mean gives a refractive index of 3.401, and the birefringence is 0.683. Light that passes straight through the layers has indices of 3.518 and 3.663, which differ by 0.145.", "Born charges in e, as means over directions: Pt +0.53 (principal values −0.62, +0.11 and +2.11), Ge +4.03 (principal values +1.38, +5.00 and +5.70), Se1 −1.48 (principal values −2.29, −1.58 and −0.56), Se2 −0.80 (principal values −1.97, −0.73 and +0.30).", "Where the gap without exact exchange is narrow or closed, as it is here, HSE06's electronic permittivity can be far off.", "The remaining notes are on the crystal's structure and ground state.", "At its size, the gap in r²SCAN+rVV10 is typically 20 to 40% too narrow, by our tests, and can be under half the real one."]}, "run_times": {"this_property": ["HSE06 single point (6 atoms, 72 k-points): 15 s on 16 vCPUs (AMD EPYC).", "HSE06 DFPT permittivity and Born charges with their ground state (6 atoms, 72 k-points): 14 min on 16 vCPUs (AMD EPYC).", "r²SCAN DFPT permittivity and Born charges with their ground state (6 atoms, 72 k-points): 50 s on 16 vCPUs (AMD EPYC).", "r²SCAN DFPT permittivity and Born charges with their ground state (6 atoms, 200 k-points, 864-point k-mesh for the density and further k-points of its own for the field's response): 77 s on 16 vCPUs (AMD EPYC).", "Together these used 4.2 vCPU-hours."]}}